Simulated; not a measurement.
{"step": "Hf(NH)I2* → HfI2* + NH*", "face": "HfN(100)", "about": "Part of a network of reactions for the thermal atomic layer deposition of HfN on itself. The slab was cut from the crystal at rev-vdW-DF2's lattice (a = 4.529 Å), and is 6.9 Å thick, with its lowest 50% of atoms held and Hf and N outermost. In rev-vdW-DF2 it had the lowest surface energy of 6 endings with the film's own formula, of 6 low-index faces that aren't polar, each in its smallest cell. In rev-vdW-DF2's tests of this slab with Cl, CO and an adatom, a finer k-mesh than the energies' moved an energy of adsorption by up to 0.02 eV (1.1%), a wider cell (where the site was the same) by 0.01 eV (0.6%), and more held layers by 0.07 eV (3.0%), where the percentages are of those energies' mean size. Its low work function can bring the program's warning of density in the vacuum, but 7.5 Å more vacuum moved the energies of NH₃, NH₂ and Br by at most 0.001 eV (0.1% of their binding). Vibrations are taken on a rigid slab, so by the reduced mass the stretch of a bond to one of its N, other than H's, can be a quarter or more too low.", "method": "Plane-wave PAW DFT in our DFT code. rev-vdW-DF2 made the structures and vibrations, from starts that learned potentials proposed, and r²SCAN+rVV10, optB88-vdW and RPBE are single points on those structures. optB88-vdW is close kin to rev-vdW-DF2, so their agreement shows little, and RPBE has no dispersion, so it binds large fragments too weakly. A star marks what is adsorbed. Each fragment is alone in its cell on a clean face, where a film that grows is crowded and rough. Energies are electronic, with no zero-point energy unless they say so. The slab is Hf40N40, with its lowest 40 atoms held, in a cell of 1.03 nm² by 22.5 Å, with a dipole correction. Its k-mesh is 2×2 shifted for structures and 3×3 for energies, which are extrapolated from a Gaussian smearing of 0.2 eV. Each energy had a search for lower electronic states. rev-vdW-DF2's also tested for a magnet, and the other methods have spin only where it found one. Wavenumbers are with the slab held still, so by the reduced mass the stretch of a bond to one of its atoms is too low, by up to about half where that atom is much the lighter. Reactants and products are each at their lowest found, and apart, from runs that aren't among those timed here. Atoms count as bonded within 1.22 times the sum of their covalent radii plus 0.1 Å, and hollows of different stacking aren't told apart.", "search": "The learned potential PET-MAD began 18 scans and 40 guesses with the bonds half made, and refined the lowest, which it also tried at 24 other places. Another learned potential climbed from 32 copies of the lowest tops. DFT tried 1 of the lowest paths, and a lower one may exist. Moves between sites and conformers are taken to be faster than the step. One calculator jumped between all these structures, which is the likely cause of any warning on its trajectory's energy.", "known_errors": ["Against 15 barriers of small molecules on Ru, Rh, Ir and NiAl, derived from measurements (three are those of functionals that match molecular beams, one of them RPBE), the mean absolute error was 0.41 eV (46% of the mean size) in rev-vdW-DF2, 0.50 (55%) in r²SCAN+rVV10, 0.35 (39%) in optB88-vdW and 0.16 (18%) in RPBE. On average rev-vdW-DF2 put the 7 from the gas 0.56 eV (77%) too low, the 5 splittings on the surface 0.29 eV (31%) too low and the 3 recombinations 0.28 eV (22%) too high. In rev-vdW-DF2, 29 differences between them of over 0.2 eV (0.87 on average) were 58% off, and 86% had the right sign. So rev-vdW-DF2 missed our pass mark (0.2 eV and 25%, with differences under 50% off and 85% right in sign). RPBE met it. Trends between faces are barely tested. No measured case had a halogen, a precursor or a large ligand, or was on Mo or a silicide.", "In all 26 whole reactions that were checked against tabulated enthalpies (of metal halides, carbonyls and RuO₄), all four methods put the way from the gaseous precursor to the film too far uphill, by a mean 1.6 to 1.9 eV a molecule (47% to 57% of the mean size). Their spread doesn't show this error, and how it's shared among the steps is unknown.", "A random 162 steps were searched again on PET-MAD alone, about three times as hard and from another seed. In rev-vdW-DF2 its top was over 0.1 eV lower (about 14% of a typical barrier) in 24, and that much higher in 11. Only 10 of the lower ones were converged saddles that lead to the products, and those were at most 0.5 eV lower.", "As a test of the program alone, VASP made r²SCAN+rVV10 single points on the same structures for 1099 steps of smaller fragments without spin. Its barriers differed from our DFT code's by a mean 0.004 eV (0.6% of their mean size), and by at most 0.03."], "outcome": "The top is a saddle that was converged on DFT's forces, with a negative curvature along its mode. DFT relaxations from its two sides gave the structures before and after it. Those could stop at 0.05 eV/Å, so either may be a shelf and no true minimum.", "top_above_the_reactants_eV": {"rev-vdW-DF2": 2.19, "r²SCAN+rVV10": 2.34, "optB88-vdW": 2.12, "RPBE": 2.19, "range": "0.22 eV, 10% of their mean size (0.22 eV without RPBE)"}, "reaction_energy_eV": {"rev-vdW-DF2": 1.63, "r²SCAN+rVV10": 1.68, "optB88-vdW": 1.53, "RPBE": 1.41, "range": "0.27 eV, 17% of their mean size (0.15 eV without RPBE)", "signs": "agree"}, "rates": {"about": "By transition-state theory, at kT/h over the highest in free energy of the top and the two sides, with no tunnelling, diffusion or count of equivalent paths. Where two fragments meet, a constant is per site, and is to be multiplied by both coverages. The adsorbate's atoms vibrate harmonically on a rigid slab, with imaginary modes and those under 50 cm⁻¹ raised to that, which understates the entropy of what is loosely bound.", "°C": [200, 300, 400], "forward": {"rev-vdW-DF2_zero_point_change_to_the_top_eV": -0.03, "rev-vdW-DF2_prefactor_over_the_top_at_300_°C_per_s": "1.1e+13", "log10_rate_constant_per_s": {"rev-vdW-DF2": [-10.0, -5.9, -3.0], "r²SCAN+rVV10": [-11.6, -7.3, -4.2], "optB88-vdW": [-9.2, -5.3, -2.5], "RPBE": [-9.9, -5.9, -3.0], "range": [2.4, 2.0, 1.7], "range_without_RPBE": [2.4, 2.0, 1.7]}}, "backward": {"rev-vdW-DF2_zero_point_change_to_the_top_eV": -0.03, "rev-vdW-DF2_prefactor_over_the_top_at_300_°C_per_s": "5.4e+12", "log10_rate_constant_per_s": {"rev-vdW-DF2": [7.1, 8.1, 8.8], "r²SCAN+rVV10": [5.9, 7.2, 8.0], "optB88-vdW": [6.8, 7.8, 8.6], "RPBE": [4.7, 6.2, 7.2], "range": [2.4, 1.9, 1.6], "range_without_RPBE": [1.2, 0.9, 0.8]}}}, "in_rev-vdW-DF2": {"apart": {"Hf(NH)I2*": "Hf to 4 Hf and 1 N; I to 1 Hf (×2); N to 1 Hf", "HfI2*": "Hf to 4 Hf and 1 N; I to 1 Hf (×2)", "NH*": "N to 1 Hf"}, "along_the_path": {"before": {"eV_against_the_top_on_the_structures_mesh": -2.19, "parting_Hf1–N4_Å": 1.97, "bonded": "Hf to 4 Hf and 1 N; I to 1 Hf (×2); N to 1 Hf"}, "top": {"eV_against_the_top_on_the_structures_mesh": 0.0, "parting_Hf1–N4_Å": 3.41, "bonded": "Hf to 4 Hf and 1 N; I to 1 Hf (×2); N to 2 Hf"}, "after": {"eV_against_the_top_on_the_structures_mesh": -0.4, "parting_Hf1–N4_Å": 3.9, "bonded": "Hf to 4 Hf and 1 N; I to 1 Hf (×2); N to 2 Hf"}}, "at_the_top": {"bonds_to_the_slab_Å": {"Hf1–N(s)": [2.1], "Hf1–Hf(s)": [3.02, 3.14, 3.14, 3.18], "I2–Hf(s)": [3.03], "I3–Hf(s)": [3.03], "N4–Hf(s)": [1.96, 2.62]}, "own_bonds_Å": {"Hf1–I2": 2.82, "Hf1–I3": 2.81, "N4–H5": 1.02}, "bader_charge_e": -1.2, "bader_charges_e": {"Hf1": 1.07, "I2": -0.61, "I3": -0.62, "N4": -1.38, "H5": 0.35}, "work_function_eV": {"clean": 2.87, "with_it": 3.57}, "d_band_centre_of_the_bonded_atoms_when_clean_eV": 1.44, "largest_move_of_a_slab_atom_Å": 0.41, "wavenumbers_cm-1": "183i 31 35 48 72 77 79 116 151 158 172 250 582 645 3471", "structure_Å": "Hf1 0.00 0.00 2.10; I2 -1.22 -2.40 2.95; I3 1.17 2.40 2.99; N4 -3.33 0.72 1.86; H5 -3.62 0.52 2.82; Hf(s) 1.97 -0.96 0.02; Hf(s) -1.14 -2.02 -0.06; Hf(s) 0.88 2.14 -0.02; Hf(s) -2.29 1.09 0.25; N(s) -0.18 0.08 0.02; Hf(s) -5.11 0.10 0.04"}}, "run_times": ["a search for a fragment's poses with the learned potential PET-MAD (85 atoms): 386 s on 16 vCPUs (AMD EPYC).", "a search for a step's saddles with the learned potential PET-MAD (85 atoms): 540 s on 16 vCPUs (Intel Xeon).", "rev-vdW-DF2 search for a saddle and its ends in our DFT code, with the learned potential PET-MAD choosing the steps (85 atoms): 1,012 s on 16 vCPUs (Intel Xeon).", "rev-vdW-DF2 relaxation of a slab in our DFT code (80 atoms): 41 s on 16 vCPUs (AMD EPYC).", "rev-vdW-DF2 single point on a slab in our DFT code, with a search for lower electronic states, 3 runs (80 to 85 atoms): 29 to 673 s each on 16 vCPUs (AMD EPYC, Intel Xeon).", "r²SCAN+rVV10 single point on a slab in our DFT code, with a search for lower electronic states, 2 runs (80 to 85 atoms): 371 to 399 s each on 16 vCPUs (Intel Xeon).", "optB88-vdW single point on a slab in our DFT code, with a search for lower electronic states, 2 runs (80 to 85 atoms): 51 to 164 s each on 16 vCPUs (AMD EPYC, Intel Xeon).", "RPBE single point on a slab in our DFT code, with a search for lower electronic states, 2 runs (80 to 85 atoms): 51 to 80 s each on 16 vCPUs (AMD EPYC, Intel Xeon).", "searches for saddles and their ends with a learned potential, and not DFT (85 atoms): 17 s on one shared H100.", "rev-vdW-DF2 force constants of an adsorbate by finite differences in our DFT code (85 atoms): 515 s on 16 vCPUs (AMD EPYC)."]}